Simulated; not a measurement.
{"molecule": "SiF3(OSiH3)", "what": "The cross section and rate for the ionisation of trifluoro(siloxy)silane by electrons, with its polarisability, in the gas", "formula": "H3F3OSi2", "ligands": {"OSiH3": "siloxo"}, "about": "Each species is calculated as one molecule in vacuum, in its lowest form found. Molecules are chosen to fill series, and some have never been made.", "series": ["The ions of Si(OSiH3)X3, in the gas", "The ions of SiF3X, in the gas", "The ions of SiFₙ(OSiH3), in the gas"], "method": {"structure": "The lowest form found of the neutral, a singlet, from starts that the learned potential OrbMol-v2 proposed. It was relaxed in ωB97X-D3(BJ), in PySCF.", "cross_section": "The binary-encounter-Bethe (BEB) model of Kim and Rudd (Phys. Rev. A 50, 3954), a formula with no fitted constant, on the binding and kinetic energies of Hartree–Fock orbitals from PySCF 2.15.1. Those are in def2-TZVP. The level with the largest share (92%) of the orbital that ωB97X-D3(BJ)'s ion lacks is moved to ωB97M-V's vertical ionisation energy, as is any that lies above that, and the others keep Hartree–Fock's energies, which are often too deep. The rates depend strongly on those levels, so they're rougher than the peak. It's the total over all the ions that a collision gives, but leaves out excitation followed by autoionisation. Orbitals of like energies are listed together. Atoms beyond Ne have that basis uncontracted, and SBKJC core potentials, after Huo and Kim (Chem. Phys. Lett. 319, 576). Ionisation from those cores is left out.", "on_G₀W₀'s_levels": "The same sum, on ωB97X-D3(BJ)'s orbitals in that basis, with their binding energies from PySCF's G₀W₀ (density-fitted, by analytic continuation), and with no level moved. Each estimates a band of the photoelectron spectrum, without spin–orbit coupling, though beyond about 20 eV a real band often breaks up into satellites. Levels that DFT puts deeper than 40 eV only keep DFT's energies, and are marked so. A level's make-up is Löwdin's, in the free atoms' orbitals.", "dipole_and_polarisability": "ωB97M-V without its VV10 term, in PySCF, with all electrons in x2c-TZVPPall and diffuse functions. The polarisability is the electronic part alone, from the dipole in small static fields."}, "checks_against_measurements": ["On 13 measured peak cross sections of main-group molecules (etchants, CO2 and halides of Si, Ga, Ge and Sn), BEB on Hartree–Fock's levels is off by a mean of 1.54 Å² (20.6%), and it misses the limits that were set beforehand (20% in values, 50% in their differences, and 85% of those with the right sign). Its mean signed error is -9.8%, and its largest is 3.71 Å². Its differences between related molecules are 38% off, and 10 of the 11 that are clearly not zero have the right sign. On those 13, BEB on G₀W₀'s levels is off by 22.7%, and misses the limits too. On 7 more (alcohols, oxides of nitrogen and C2H2), which are too few to judge, the two are off by 12.5% and 20.6%, or 16.1% and 19.5% with a rough value for SiMe4.", "The rates, and the cross sections away from the peak, aren't checked.", "On 240 measured photoelectron bands up to 20 eV, of 50 small closed-shell molecules with no metal (matched in order), G₀W₀ is off by a mean of 0.24 eV (1.6%) and at most 1.0 eV, which passes the limit of 3% that was set beforehand. On 58 measured first bands of closed shells, many with heavy atoms, G₀W₀ is off by a mean of 0.15 eV (1.3%) and at most 0.5 eV, which passes the limit of 3% that was set beforehand. Radicals' aren't checked.", "On 16 measured polarisabilities (of hydrides, halides, three metallocenes and OsO4), ωB97M-V is off by a mean of 0.31 Å³ (3.6%), which passes the limit of 6% that was set beforehand, as do its trends. It had no case like this one, so this counts as unchecked."], "vertical_ionisation_energy_eV": {"ωB97M-V": 12.27, "PBE0-D3(BJ)": 12.03, "r²SCAN-D4": 11.77, "B2GP-PLYP-D3(BJ)": 12.32, "CCSD(T)": 12.51}, "Hartree–Fock_orbitals_[binding_eV,kinetic_eV,electrons]": [[13.3, 23.8, 4, "moved to the ionisation energy"], [16.3, 52.7, 4], [17.5, 42.6, 2], [17.9, 88.5, 2], [18.4, 83.0, 4], [19.1, 80.4, 4], [19.4, 65.8, 2], [20.5, 76.1, 4], [21.4, 54.7, 2], [23.1, 55.0, 2], [37.6, 71.9, 2], [44.1, 102.3, 6], [560.4, 794.3, 2], [716.1, 1013.4, 6]], "BEB_cross_section_Å²": {"15 eV": 0.518, "20 eV": 1.77, "30 eV": 4.91, "50 eV": 8.04, "70 eV": 9.18, "100 eV": 9.51, "200 eV": 8.28, "500 eV": 5.25, "1000 eV": 3.29}, "its_peak": {"eV": 97, "Å²": 9.51}, "BEB_rate_coefficient_for_Maxwellian_electrons_m³_per_s": {"kT = 2 eV": {"value": 6.7e-17, "with_the_methods'_highest_and_lowest_ionisation_energies": [5.9e-17, 9e-17]}, "kT = 3 eV": {"value": 7.8e-16, "with_the_methods'_highest_and_lowest_ionisation_energies": [7.1e-16, 9.4e-16]}, "kT = 5 eV": {"value": 6.9e-15, "with_the_methods'_highest_and_lowest_ionisation_energies": [6.5e-15, 7.7e-15]}, "kT = 10 eV": {"value": 4.7e-14, "with_the_methods'_highest_and_lowest_ionisation_energies": [4.6e-14, 5e-14]}}, "on_G₀W₀'s_levels": {"G₀W₀_levels_[binding_eV,kinetic_eV,electrons,make-up]": [[12.7, 30.7, 4, "49% H 1s, 26% O 2p"], [14.9, 55.7, 4, "46% O 2p, 26% F 2p"], [15.9, 90.5, 2, "100% F 2p"], [16.4, 70.5, 4, "64% F 2p, 20% O 2p"], [16.5, 77.9, 2, "79% F 2p"], [17.1, 80.1, 4, "95% F 2p"], [17.6, 50.6, 2, "46% F 2p"], [18.6, 76.1, 4, "85% F 2p"], [19.6, 58.7, 2, "57% F 2p"], [21.1, 44.5, 2, "41% O 2p, 24% Si 3s"], [32.2, 72.7, 2, "75% O 2s"], [38.0, 105.6, 4, "88% F 2s"], [38.8, 96.2, 2, "81% F 2s"], [523.9, 793.8, 2, "100% O 1s", "DFT's"], [674.3, 1012.8, 6, "100% F 1s", "DFT's"]], "BEB_cross_section_Å²": {"15 eV": 0.353, "20 eV": 2.02, "30 eV": 5.52, "50 eV": 8.95, "70 eV": 10.2, "100 eV": 10.5, "200 eV": 9.16, "500 eV": 5.79, "1000 eV": 3.62}, "its_peak": {"eV": 96, "Å²": 10.5}, "BEB_rate_coefficient_for_Maxwellian_electrons_m³_per_s": {"kT = 2 eV": 5.7e-17, "kT = 3 eV": 7.6e-16, "kT = 5 eV": 7.4e-15, "kT = 10 eV": 5.2e-14}, "agreement": "Its first level, at 12.69 eV, is 3% above ωB97M-V's vertical ionisation energy without its spin–orbit shift. Its peak is 11% above that on Hartree–Fock's levels, and its rate at kT = 3 eV is 2% below theirs."}, "in_ωB97M-V": {"dipole_moment_D": 1.99, "mean_polarisability_Å³": 7.47}, "atoms_in_ωB97X-D3(BJ)_Å": "Si 0.000 0.000 0.000; F 1.223 0.130 0.987; F -0.750 1.387 -0.015; F -0.984 -1.084 0.577; Si 1.339 0.006 -2.805; O 0.478 -0.416 -1.459; H 0.775 1.252 -3.370; H 2.755 0.216 -2.426; H 1.221 -1.103 -3.773", "run_times": ["ωB97X-D3(BJ) relaxations of a neutral species, with its vibrations, and its single points in four functionals and with spin–orbit coupling, and its ions at that structure, its Hartree–Fock orbitals and its dipole in small fields, in PySCF (9 atoms): 640 s on 4 vCPUs (AMD EPYC).", "ωB97X-D3(BJ) single points of a neutral and its cation, with the neutral's Hartree–Fock orbitals and G0W0 levels, in PySCF (9 atoms): 33 s on 4 vCPUs (AMD EPYC)."]}